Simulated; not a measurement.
{"formula": "SrY2Se3", "space_group": "Immm", "property": "electric field gradients and quadrupole couplings", "method": {"name": "r²SCAN+rVV10", "program": "dft", "known_error": "In our tests on 74 crystals, 83 quadrupole couplings of various elements lay typically 10% from the measured ones, and within 25% four times in five, though small ones can be far off."}, "notes": ["The gradients are for atoms at rest. Vzz is the tensor's principal value of largest size. A coupling is the size of eQVzz/h, for the isotope's tabulated quadrupole moment Q (Stone, IAEA, INDC(NDS)-0833, 2021). A site's number counts its element's sites in the structure's order."], "caution": "Some of these results are doubtful; see the notes after them.", "values": {"sites": {"Sr": {"Vzz_1e21_V_per_m2": -2.69, "asymmetry": 0.34, "Vzz_axis": "along b (towards a neighbouring Se)", "isotope": "87Sr", "quadrupole_coupling_size_MHz": 19.8, "highest_NQR_line_MHz": 3.27}, "Y": {"Vzz_1e21_V_per_m2": 2.5, "asymmetry": 0.06}, "Se1": {"Vzz_1e21_V_per_m2": -5.49, "asymmetry": 0.22}, "Se2": {"Vzz_1e21_V_per_m2": 3.6, "asymmetry": 0.04}}}, "structure": {"cell": {"a": 4.141, "b": 5.897, "c": 12.478}, "sites": [["Sr", "2a", 0, 0, 0], ["Y", "4i", 0, 0, 0.3386], ["Se", "2d", 0.5, 0, 0.5], ["Se", "4j", 0.5, 0, 0.1768]], "relaxed_in": "r²SCAN+rVV10", "starting_structure": "a calculated one from the Alexandria database"}, "ground_state": {"method": "r²SCAN+rVV10", "program": "dft", "energy_above_hull_meV_per_atom": 42, "magnetic_order": "none"}, "notes_on_the_results": {"notes": ["At Y, Se1 and Se2, a coarser mesh of k-points may change the gradient by up to a quarter, or by 0.04 × 10²¹ V/m² where it is small.", "The remaining notes are on the crystal's structure and ground state.", "Another structure of this formula, one from OQMD in space group P-3m1, lies 34 meV per atom below the crystal."]}, "run_times": {"this_property": ["r²SCAN+rVV10 single point with electric field gradients, 2 runs (6 atoms): 11 s (2,560 k-points) and 12 s (1,125 k-points) on 16 vCPUs (AMD EPYC)."]}}